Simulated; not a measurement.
{"formula": "BaSb2Se4", "space_group": "P2_1/c", "property": "point defect", "of": {"defect": "Te on Sb's site", "site": ["Sb", "4e", 0.0106, 0.5058, 0.3551]}, "method": {"name": "HSE06 supercell at one k-point, with the atoms held where r²SCAN+rVV10 left them after a search in PBEsol, and corrected for its size", "program": "VASP 6.6.1, with our DFT code for the band gap and the permittivities, and pydefect 0.10.1 for the correction"}, "notes": ["Charges from +1 to −1 were calculated, in a supercell of 112 atoms whose images lie 12.5 Å apart. There, at one mean-value k-point, away from Γ, VASP relaxed 13 defect structures with PBEsol, and then, with r²SCAN+rVV10, the best at each charge that the defect held. A relaxation stops, often at its first step in the second functional, once it is predicted to gain under 4 meV more in the first or 8 meV in the second, and that gain is counted. One that runs out of steps may have up to 50 meV left. The size correction (after Kumagai and Oba) uses a static permittivity of 17 to 50 by axis. Of three sites it is on the one that is lowest at a charge of +1, by 0.04 and 0.17 eV in PBEsol. Its other charges were started only there, and on another site its levels may differ. Of the four sites that Sb has, only three were calculated.", "Only the nearest neighbours are listed, so longer bonds may be left out.", "The remaining notes are on the crystal's structure and ground state.", "The gap in r²SCAN+rVV10 is typically 20 to 30% too narrow, by our tests."], "structure": {"cell": {"a": 8.572, "b": 20.863, "c": 12.495, "beta": 132.21}, "sites": [["Ba", "4e", 0.1572, 0.1913, 0.1053], ["Ba", "4e", 0.3378, 0.7039, 0.8951], ["Sb", "4e", 0.0106, 0.5058, 0.3551], ["Sb", "4e", 0.1611, 0.6224, 0.1422], ["Sb", "4e", 0.3773, 0.1108, 0.882], ["Sb", "4e", 0.3956, 0.0347, 0.5936], ["Se", "4e", 0.0168, 0.0362, 0.6654], ["Se", "4e", 0.1906, 0.6454, 0.3595], ["Se", "4e", 0.2017, 0.2172, 0.8564], ["Se", "4e", 0.2321, 0.1553, 0.5717], ["Se", "4e", 0.2343, 0.5879, 0.6787], ["Se", "4e", 0.3174, 0.7301, 0.1461], ["Se", "4e", 0.3643, 0.0584, 0.0695], ["Se", "4e", 0.3978, 0.0758, 0.3967]], "relaxed_in": "r²SCAN+rVV10", "starting_structure": "a measured one from the Crystallography Open Database"}, "values": {"host_band_gap_eV": 1.64, "stable_charges": [1, -1], "transition_levels": [{"charges": "+1/-1", "above_valence_band_eV": 0.93, "below_conduction_band_eV": 0.72}]}, "ground_state": {"method": "r²SCAN+rVV10", "program": "our DFT code", "energy_above_hull_meV_per_atom": 0, "magnetic_order": "none"}, "notes_on_the_results": {"notes": ["VASP then ran HSE06 on four of the defect's structures and on the perfect cell, with the atoms held. Those are the states that were stable in r²SCAN or might become so, and the hybrid hasn't tested any other charge. The valence-band top is the perfect cell's highest level, moved by r²SCAN's step from its k-point to the true top, and the gap of 1.6 eV is HSE06's by our DFT code. These values leave out spin–orbit coupling, which narrows the ground state's gap by 0.07 eV.", "As the Fermi level rises through the gap, the defect's charge goes from +1 to −1. (+1/−1) lies 0.93 eV above the valence-band top and 0.72 eV below the conduction-band bottom. It takes more than one electron at once (negative U), and there the charge 0 lies 0.20 eV higher.", "Counting from the valence-band top, the study from r²SCAN+rVV10's energies, in the same gap, has (+1/−1) at 0.90 eV.", "At a charge of +1, it has 4 Se at 2.52 to 3.06 Å, where Sb had 4 Se at 2.56 to 3.08 Å. At a charge of −1, it has 2 Se at 2.51 to 2.59 Å, where Sb had 4 Se at 2.56 to 3.08 Å (of which 2 Se are now 3.34 to 3.46 Å away), and lies 0.5 Å off the site, and one Se atom has moved 0.9 Å away from the defect's site."], "on_the_method": {"known_error": "Twenty donors' levels were 0.13 eV from measured ones on average, but the eight deeper than 0.1 eV were 0.3 off and the worst 1.2."}}, "run_times": {"this_property": ["Our DFT code, r²SCAN single point, 2 runs (56 atoms): 21 s (8 k-points) and 43 s (24 k-points) on 16 vCPUs (AMD EPYC).", "Our DFT code, r²SCAN single point with band energies, 6 runs (56 atoms, 8 k-points): from 32 s (bands at 11 k-points) to 1.9 min (bands at 53 k-points) on 16 vCPUs (AMD EPYC), summing to 7.0 min.", "Our DFT code, r²SCAN single point with band energies (56 atoms, 16 k-points, bands at 4 k-points): 3.2 min on 4 vCPUs (Intel Xeon).", "Our DFT code, HSE06 single point with band energies (56 atoms, 4 k-points, bands at 3 k-points): 95 min on 32 vCPUs (Intel Xeon).", "Our DFT code, r²SCAN DFPT Γ-point phonons, permittivity and Born charges with their ground state (56 atoms, 12 k-points, further k-points of its own for the field's response): 17 min on 16 vCPUs (AMD EPYC).", "Our DFT code, r²SCAN DFPT Γ-point phonons with their ground state (56 atoms, 36 k-points): 32 s on one H100 GPU.", "pydefect, finite-size charge corrections, 23 runs: 2 to 7 s each on 4 vCPUs (AMD EPYC), summing to 70 s.", "Its runs, timed or not, include those on the perfect crystal, and the semilocal search for the defect's structures."]}}